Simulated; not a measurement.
{"material": "amorphous SiO₂/largely crystalline HfO₂ with an oxide layer of Tc, at 10.9×10¹⁴ cations/cm²", "family": "thinner and thicker dipole layers between amorphous silica and largely crystalline hafnia", "design": {"dopant": "Tc", "codopant": null, "share": 50, "cations": 12}, "added_cations_1e14_per_cm2": {"Tc": 10.88}, "method": "Learned potentials made this structure. NEP89 quenched the two films, and PET-MAD relaxed them, and then, with every mass set to 25 u, melted the middle of the stack at 5000 K, held it at 3200 K for 4.5 ps, cooled it to 1400 K in 9 ps and then to 100 K, and relaxed it. r²SCAN at 500 eV (PAW, Γ point, dipole correction) then relaxed it for up to 12 steps, towards 0.12 eV/Å. Atoms tagged 0 stayed where the potentials put them, and those tagged 2 moved as one body. The undoped stacks' and crystalline oxides' values were calculated beforehand in the DFT code, with the same PAW files. A threshold shift is the vacuum step of a blank, which is the same stack with a layer of HfO₂, less this stack's. In trials with Tc alone, at eight cations a cell, no chain of bonds joined the silica to the hafnia in 8 of 11 cells. The shift of such a cell is that of two separate faces with the oxide between them, and not of a bonded gate stack. The blank's layer has as many cations as this one. What HSE06 adds to the blank is taken from a blank with eight. No cell was tested for whether bonds still join the silica to the hafnia.", "check_against_measurements": "At this dose the method failed its check. With La, Al and Y, mean shifts from the blank were 0.37 V off, where predicting no shift gives 0.29, though the three came out in the measured order. From the stack with no layer, which wasn't the check's zero, they were 0.20 V off. The measured values were interpolated or scaled from other doses, and the other elements and quantities are unchecked at this one. No measured shift was compared for Tc.", "limits": "There is no silicon channel, gate metal or fixed charge, and the layer was put at the interface by hand. The potentials have no explicit long-range electrostatics. PET-MAD's energies favour large dipoles more than r²SCAN's do, so it probably exaggerates differences between layers. The slab's free faces can set its gap. The melt's height is fixed by an assumed volume for each oxide, which the added thickness mostly repeats.", "note": "This is one small glass. Its step scatters from glass to glass by 0.6 to 1.2 V, depending on the layer, so only the mean of many is a prediction. A state's shares are as the DFT code divides it among the atoms, and another division would give other shares.", "zero_of_the_shifts": "The blank only adds HfO₂ to HfO₂, which should shift nothing, yet its vacuum step lies 0.41 ± 0.05 V from that of the stack with no layer, for an unknown cause. So the zero of these shifts is unsure by about that much, and those from the blank were mostly more negative than the measured ones.", "left_out_of_the_mean_because": "the gap was under 0.2 eV", "r2SCAN": {"vacuum_step_hafnia_less_silica_eV": -2.872, "slab_gap_eV": 0.007, "highest_filled_state_shares": {"O": 0.99, "Si": 0.0, "Hf": 0.0, "Tc": 0.01}, "lowest_empty_state_shares": {"O": 0.37, "Si": 0.0, "Hf": 0.04, "Tc": 0.6}, "threshold_shift_V": 1.144, "largest_force_left_eV_per_angstrom": 0.876, "dopants": {"Tc": {"effective_coordination_number": 4.02, "oxygen_bond_angstrom": 1.737, "share_of_its_oxygens_on_Si": 0.0, "share_of_its_oxygens_on_Hf": 0.35}}, "Si_O_Si_bridges": 48, "oxygens_on_one_Si": 0, "O_O_bonds": 1}, "structure_from_the_learned_potentials": {"cell_angstrom": [10.5, 10.5, 35.0], "elements": "O O O Si O Si Si Si Si O O O Si O O Si O O Si O Si O O Si O Si O Si O Si O O O O O Si O O Si O Si O O O O O O Si O O O O O O O Si O Si Si Si Si O Si O O O O O Si O O O O Hf O Hf Hf O O O O O O O O O Hf Hf O O O Hf O Hf O O O O Hf O Hf O O O Hf O Hf Hf O O O O Hf Hf Hf O Hf Hf O Hf O O O Hf Hf Hf O O O Hf O Hf O O O O O O O O Hf O O O O O O O O O Tc O O O O Tc Tc O O Tc O O O O O O Tc O O Tc Tc O Tc O Tc O O O O O O Tc O O O O O O O Tc O O O O O O Tc O", "tags": "101001111001011111000011000010001111110101010010000100011110101101010100221221221222211121211122222122112111212212211112111122121221112121111222111111111111111111111111111111111111111111111111111111", "positions_angstrom": [[2.896, 5.314, 10.014], [8.64, 5.703, 7.427], [2.19, 9.784, 9.039], [5.654, 4.928, 6.617], [6.681, 10.021, 8.726], [5.952, 0.935, 8.995], [0.639, 4.162, 11.723], [2.528, 6.33, 11.251], [1.629, 4.818, 9.108], [6.353, 4.644, 8.063], [8.553, 8.902, 7.308], [9.625, 4.233, 12.224], [1.719, 0.686, 8.408], [8.177, 1.0, 11.895], [8.155, 6.21, 11.758], [9.183, 10.347, 11.313], [4.607, 0.647, 9.862], [0.783, 9.106, 17.115], [2.967, 1.622, 5.838], [2.766, 3.223, 5.528], [8.082, 9.222, 8.806], [2.188, 3.916, 7.896], [7.933, 7.832, 9.633], [1.383, 1.349, 11.332], [8.873, 7.211, 5.28], [7.969, 4.474, 8.274], [9.904, 9.843, 5.268], [2.728, 4.519, 6.481], [0.202, 0.28, 11.686], [0.227, 0.651, 5.808], [0.451, 7.987, 6.649], [4.494, 1.259, 5.345], [7.178, 3.564, 11.927], [9.083, 10.179, 9.683], [8.363, 4.504, 9.811], [2.784, 8.319, 9.271], [1.384, 1.583, 9.709], [6.265, 7.834, 11.644], [8.563, 2.838, 5.886], [2.849, 0.91, 11.803], [8.208, 5.837, 5.856], [6.846, 1.939, 9.898], [2.876, 1.287, 7.433], [5.524, 1.486, 12.139], [8.455, 3.114, 7.499], [5.592, 3.574, 5.752], [1.506, 5.475, 12.19], [9.53, 8.482, 6.095], [0.432, 0.506, 7.424], [6.58, 5.996, 5.809], [1.726, 0.815, 5.146], [1.889, 7.63, 10.473], [4.114, 5.325, 6.742], [0.811, 6.047, 8.435], [7.326, 1.817, 5.47], [7.806, 7.693, 11.256], [4.479, 9.548, 12.083], [4.368, 0.54, 11.486], [4.723, 8.112, 11.407], [1.43, 6.865, 7.183], [6.942, 2.007, 11.528], [1.761, 5.754, 6.032], [8.286, 4.641, 11.425], [0.586, 4.13, 10.098], [8.563, 4.352, 5.2], [3.836, 6.883, 12.025], [5.712, 1.647, 7.584], [4.313, 8.241, 9.822], [5.797, 2.002, 6.013], [8.722, 8.885, 11.908], [2.737, 7.598, 7.814], [9.898, 2.016, 5.504], [8.183, 3.028, 28.04], [9.657, 10.027, 29.425], [2.658, 2.334, 19.747], [9.659, 3.028, 29.425], [1.82, 8.277, 28.322], [4.278, 4.708, 25.974], [0.453, 4.776, 29.792], [2.933, 6.527, 28.037], [7.859, 10.289, 16.165], [5.654, 6.529, 27.843], [8.512, 1.279, 29.853], [3.261, 4.778, 29.851], [8.181, 6.531, 28.041], [1.352, 10.462, 20.104], [5.445, 3.009, 25.764], [2.841, 8.456, 24.412], [0.452, 8.278, 29.795], [5.03, 7.229, 21.464], [5.653, 10.028, 27.844], [5.366, 10.047, 25.731], [4.282, 1.275, 26.023], [0.092, 6.442, 25.73], [0.406, 3.027, 27.837], [5.701, 1.277, 29.8], [2.935, 3.028, 28.036], [8.512, 8.28, 29.854], [4.407, 3.026, 29.427], [7.239, 1.507, 22.819], [7.07, 1.279, 28.329], [3.26, 1.278, 29.85], [3.672, 6.551, 24.404], [9.51, 8.216, 25.985], [7.072, 4.778, 28.327], [2.719, 6.539, 20.077], [5.25, 6.566, 25.775], [0.13, 10.004, 25.749], [0.404, 10.026, 27.838], [6.755, 4.946, 26.164], [0.404, 6.528, 27.838], [8.513, 4.78, 29.852], [8.812, 2.461, 21.81], [7.068, 8.279, 28.33], [1.822, 4.776, 28.322], [6.741, 10.094, 24.107], [2.892, 4.635, 24.468], [2.815, 1.281, 24.491], [9.444, 1.28, 26.092], [4.404, 10.027, 29.428], [9.179, 6.61, 24.087], [9.426, 7.822, 15.287], [9.471, 4.638, 25.602], [7.78, 4.989, 24.353], [1.821, 1.278, 28.321], [9.657, 6.528, 29.424], [1.519, 4.83, 26.147], [5.701, 4.777, 29.797], [10.19, 7.137, 21.573], [4.404, 6.526, 29.427], [5.656, 3.027, 27.843], [8.028, 8.288, 24.561], [6.418, 4.522, 22.742], [5.684, 4.523, 15.715], [3.259, 8.278, 29.849], [1.527, 1.286, 26.172], [0.452, 1.278, 29.792], [4.032, 10.087, 24.137], [6.628, 6.699, 24.288], [9.164, 10.072, 24.306], [0.138, 2.959, 25.68], [2.932, 10.028, 28.038], [8.181, 10.029, 28.041], [5.7, 8.278, 29.802], [6.334, 7.962, 17.109], [2.544, 1.245, 22.317], [1.51, 8.105, 26.002], [5.058, 9.856, 15.587], [0.164, 2.283, 21.104], [4.118, 2.945, 24.197], [1.715, 1.442, 20.798], [2.996, 4.344, 15.549], [9.102, 7.45, 17.98], [1.199, 2.728, 12.157], [8.531, 0.446, 21.095], [3.502, 7.752, 20.942], [10.237, 7.63, 16.747], [9.452, 2.258, 23.848], [2.53, 8.18, 22.407], [8.153, 4.904, 19.397], [1.13, 6.009, 23.872], [3.687, 9.082, 19.927], [4.168, 5.646, 17.683], [0.747, 1.482, 17.349], [7.068, 2.155, 14.702], [7.83, 3.343, 20.34], [1.671, 0.202, 16.762], [3.151, 0.221, 17.541], [6.788, 8.394, 26.183], [0.021, 5.748, 22.414], [7.197, 10.234, 22.054], [1.05, 4.872, 21.443], [8.058, 1.204, 24.648], [7.751, 6.208, 20.386], [6.222, 9.603, 16.766], [9.821, 4.923, 19.149], [3.506, 7.143, 15.35], [1.904, 0.366, 15.111], [9.157, 4.522, 22.56], [1.49, 10.081, 24.298], [9.728, 1.524, 14.838], [4.25, 5.369, 16.023], [4.245, 8.373, 25.996], [5.237, 4.755, 20.175], [4.981, 2.472, 21.514], [8.41, 2.487, 17.071], [3.506, 4.734, 22.39], [5.87, 10.114, 21.092], [7.814, 8.63, 22.422], [8.278, 1.542, 15.684], [4.78, 6.857, 14.874], [6.844, 1.108, 26.174], [7.205, 3.013, 24.736], [7.34, 5.006, 17.937], [5.822, 10.45, 18.158], [0.694, 6.258, 16.664], [5.025, 4.136, 21.712], [1.546, 3.021, 24.244]]}, "structure_after_r2SCAN": {"cell_angstrom": [10.5, 10.5, 35.0], "elements": "O O O Si O Si Si Si Si O O O Si O O Si O O Si O Si O O Si O Si O Si O Si O O O O O Si O O Si O Si O O O O O O Si O O O O O O O Si O Si Si Si Si O Si O O O O O Si O O O O Hf O Hf Hf O O O O O O O O O Hf Hf O O O Hf O Hf O O O O Hf O Hf O O O Hf O Hf Hf O O O O Hf Hf Hf O Hf Hf O Hf O O O Hf Hf Hf O O O Hf O Hf O O O O O O O O Hf O O O O O O O O O Tc O O O O Tc Tc O O Tc O O O O O O Tc O O Tc Tc O Tc O Tc O O O O O O Tc O O O O O O O Tc O O O O O O Tc O", "tags": "101001111001011111000011000010001111110101010010000100011110101101010100221221221222211121211122222122112111212212211112111122121221112121111222111111111111111111111111111111111111111111111111111111", "positions_angstrom": [[2.916, 5.306, 9.993], [8.64, 5.703, 7.427], [2.19, 9.79, 9.054], [5.654, 4.928, 6.617], [6.681, 10.021, 8.726], [5.953, 0.934, 8.991], [0.618, 4.218, 11.716], [2.583, 6.32, 11.233], [1.634, 4.821, 9.1], [6.353, 4.644, 8.063], [8.553, 8.902, 7.308], [9.619, 4.414, 12.225], [1.719, 0.686, 8.408], [8.218, 0.945, 11.901], [7.904, 6.2, 11.752], [9.236, 10.306, 11.304], [4.61, 0.654, 9.867], [2.489, 9.266, 16.784], [2.967, 1.622, 5.838], [2.766, 3.223, 5.528], [8.082, 9.222, 8.806], [2.188, 3.916, 7.896], [7.918, 7.83, 9.63], [1.374, 1.396, 11.32], [8.873, 7.211, 5.28], [7.969, 4.474, 8.274], [9.904, 9.843, 5.268], [2.728, 4.519, 6.481], [0.25, 0.261, 11.683], [0.227, 0.651, 5.808], [0.451, 7.987, 6.649], [4.494, 1.259, 5.345], [7.225, 3.496, 11.947], [9.103, 10.158, 9.682], [8.352, 4.505, 9.819], [2.802, 8.329, 9.258], [1.37, 1.598, 9.699], [6.284, 8.125, 11.649], [8.563, 2.838, 5.886], [2.872, 1.093, 11.798], [8.208, 5.837, 5.856], [6.869, 1.91, 9.903], [2.876, 1.287, 7.433], [5.578, 1.406, 12.154], [8.455, 3.114, 7.499], [5.592, 3.574, 5.752], [1.557, 5.483, 12.18], [9.53, 8.482, 6.095], [0.432, 0.506, 7.424], [6.58, 5.996, 5.809], [1.726, 0.815, 5.146], [1.94, 7.63, 10.478], [4.114, 5.325, 6.742], [0.811, 6.047, 8.435], [7.326, 1.817, 5.47], [7.782, 7.72, 11.247], [4.271, 9.563, 12.061], [4.346, 0.573, 11.483], [4.719, 8.177, 11.376], [1.43, 6.865, 7.183], [6.982, 1.949, 11.526], [1.761, 5.754, 6.032], [8.241, 4.655, 11.428], [0.584, 4.156, 10.096], [8.563, 4.352, 5.2], [3.923, 6.869, 11.971], [5.712, 1.647, 7.584], [4.34, 8.264, 9.786], [5.797, 2.002, 6.013], [8.813, 8.827, 11.894], [2.737, 7.598, 7.814], [9.898, 2.016, 5.504], [8.193, 3.387, 27.948], [9.667, 10.386, 29.332], [2.872, 2.549, 19.622], [9.668, 3.386, 29.332], [1.829, 8.636, 28.229], [4.322, 5.063, 25.894], [0.462, 5.134, 29.7], [2.942, 6.886, 27.945], [8.75, 10.352, 15.956], [5.663, 6.888, 27.751], [8.521, 1.637, 29.761], [3.27, 5.136, 29.759], [8.191, 6.889, 27.948], [1.391, 10.794, 20.098], [5.503, 3.357, 25.669], [2.905, 8.82, 24.343], [0.462, 8.637, 29.703], [5.112, 7.674, 21.461], [5.662, 10.386, 27.751], [5.432, 10.408, 25.633], [4.304, 1.626, 25.939], [0.144, 6.798, 25.637], [0.416, 3.385, 27.744], [5.711, 1.636, 29.708], [2.945, 3.386, 27.944], [8.522, 8.638, 29.761], [4.416, 3.385, 29.335], [7.428, 1.807, 22.696], [7.08, 1.637, 28.236], [3.269, 1.637, 29.758], [3.739, 6.908, 24.314], [9.557, 8.591, 25.908], [7.081, 5.137, 28.234], [2.914, 7.187, 19.827], [5.295, 6.922, 25.686], [0.155, 10.387, 25.629], [0.413, 10.385, 27.745], [6.795, 5.278, 26.066], [0.414, 6.887, 27.746], [8.523, 5.139, 29.76], [9.073, 2.767, 21.761], [7.078, 8.638, 28.238], [1.832, 5.134, 28.229], [6.843, 10.44, 24.013], [2.972, 4.99, 24.365], [2.886, 1.633, 24.413], [9.462, 1.634, 26.011], [4.413, 10.386, 29.335], [9.247, 6.975, 24.014], [10.909, 8.133, 15.133], [9.52, 4.998, 25.524], [7.849, 5.365, 24.256], [1.83, 1.637, 28.228], [9.667, 6.887, 29.332], [1.567, 5.197, 26.05], [5.711, 5.136, 29.705], [10.154, 7.617, 21.569], [4.414, 6.885, 29.335], [5.666, 3.385, 27.75], [8.095, 8.67, 24.489], [6.508, 4.959, 22.608], [6.385, 4.9, 14.839], [3.269, 8.636, 29.757], [1.55, 1.652, 26.08], [0.462, 1.637, 29.7], [4.112, 10.434, 24.047], [6.699, 7.058, 24.231], [9.261, 10.438, 24.132], [0.193, 3.309, 25.569], [2.941, 10.386, 27.945], [8.19, 10.387, 27.948], [5.71, 8.636, 29.71], [7.64, 7.688, 16.408], [2.723, 1.567, 22.235], [1.553, 8.448, 25.907], [5.925, 9.734, 15.754], [0.447, 2.758, 21.053], [4.21, 3.309, 24.101], [1.896, 1.761, 20.718], [3.7, 4.591, 14.546], [10.47, 8.288, 17.813], [1.08, 2.75, 12.149], [8.961, 0.733, 21.134], [3.62, 8.265, 20.904], [11.628, 8.006, 16.643], [9.613, 2.645, 23.799], [2.551, 8.49, 22.343], [8.348, 4.996, 19.041], [1.184, 6.341, 23.749], [3.852, 9.754, 20.143], [4.785, 5.569, 16.924], [1.592, 1.434, 17.229], [7.686, 2.247, 14.784], [8.143, 3.598, 20.248], [2.898, 0.57, 16.61], [4.268, 0.923, 17.503], [6.826, 8.76, 26.101], [0.076, 6.184, 22.284], [7.522, 10.53, 21.938], [1.084, 5.446, 21.194], [8.096, 1.597, 24.542], [7.965, 6.422, 19.862], [7.323, 9.333, 16.601], [9.966, 5.073, 18.592], [4.009, 7.423, 14.965], [3.138, 1.002, 15.008], [9.284, 4.898, 22.468], [1.575, 10.442, 24.233], [10.416, 1.924, 14.809], [4.885, 5.568, 15.242], [4.294, 8.735, 25.915], [5.321, 5.167, 20.051], [5.121, 2.872, 21.399], [9.058, 2.476, 17.153], [3.585, 5.088, 22.271], [6.344, 10.481, 20.796], [7.916, 8.871, 22.333], [8.995, 1.684, 15.665], [5.242, 7.342, 14.398], [6.827, 1.541, 26.09], [7.251, 3.378, 24.585], [7.377, 4.814, 17.692], [7.084, 9.685, 18.229], [1.78, 6.489, 16.836], [5.126, 4.536, 21.579], [1.649, 3.375, 24.161]]}, "run_times": ["melt and quench of 2 cells with the learned potential PET-MAD, 64 runs (198 atoms): 2,517 to 8,341 s each on 4 vCPUs (AMD EPYC, Intel Xeon).", "r²SCAN relaxation, 91 runs (198 atoms): 390 to 1,770 s each on 16 vCPUs (AMD EPYC, Intel Xeon).", "HSE06 single point (198 atoms): 1,706 s on 16 vCPUs (AMD EPYC).", "r²SCAN relaxation, 2 runs (198 atoms): 1,779 to 1,845 s each on 16 vCPUs (AMD EPYC, Intel Xeon)."]}